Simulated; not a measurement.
{"formula": "TlCrMo2O8", "space_group": "Pnma", "property": "lattice thermal conductivity", "of": {"temperature_K": 600}, "method": {"name": "the phonons' Boltzmann equation by relaxation times, with three-phonon and isotope scattering but none by spins, and wave-like tunnelling between branches, on forces from r²SCAN+U", "program": "The DFT code and phono3py 4.13, with our own scripts for the force constants", "known_error": "In our tests near 300 K, some in PBEsol, crystals that were too anharmonic for this method or had imaginary modes came out at 0.3 to 4 times the measured value."}, "notes": ["The crystal is taken as perfectly ordered, and any mixing of its elements on one kind of site, as in a solid solution, would usually lower the conductivity, and greatly if their masses differ widely.", "An element's sites are numbered in the order in which the structure lists them.", "Wavevectors q are in the reciprocal axes of the conventional cell.", "The vibrations are calculated without spin–orbit coupling, which can shift them with such heavy atoms.", "The remaining notes are on the crystal's structure and ground state.", "In our tests on oxides, the gap in r²SCAN with a U missed measured ones by 0.5 eV on average, and was about as often too wide as too narrow.", "r²SCAN+U can choose the wrong magnetic order, or give one to a crystal that really has none."], "caution": "Some of these results are doubtful; see the notes after them.", "structure": {"cell": {"a": 14.824, "b": 5.65, "c": 8.895}, "sites": [["Tl", "4c", 0.1163, 0.25, 0.0686], ["Cr", "4c", 0.3757, 0.25, 0.1776], ["Mo", "4c", 0.2199, 0.25, 0.4909], ["Mo", "4c", 0.4738, 0.25, 0.7967], ["O", "4c", 0.1293, 0.25, 0.3702], ["O", "4c", 0.3184, 0.25, 0.3771], ["O", "4c", 0.3818, 0.25, 0.6763], ["O", "4c", 0.4378, 0.25, 0.9854], ["O", "8d", 0.0407, 0.5032, 0.7483], ["O", "8d", 0.2115, 0.5123, 0.6034]], "relaxed_in": "r²SCAN+U (U = 1 eV on Cr and 2.7 eV on Mo)", "starting_structure": "a calculated one from the Materials Project"}, "values": {"conductivity_W_per_m_K": null}, "ground_state": {"method": "r²SCAN+U", "program": "dft", "energy_above_hull_meV_per_atom": 0, "magnetic_order": "antiferromagnetic"}, "notes_on_the_results": {"notes": ["The conductivity isn't settled, since the fitted force constants give imaginary phonons, among them one of 5i cm⁻¹ at q = (0, 0, 1/6) (in the Brillouin zone of Pnma), moving the atoms mostly along b, with 34% of its kinetic energy on Tl, 30% on Mo (16% on Mo1 and 14% on Mo2) and 29% on O (11% on O6), which may be the fit's error or a real instability.", "With the imaginary modes simply left out, phono3py gives 0.89 W/(m K) at 600 K, as a mean over directions, with principal values from 0.68 to 1.3. That is by relaxation times and tunnelling, and without four-phonon scattering. It may be far off, and counts as no value. In our test in DFT, five real crystals with modes of up to 110i cm⁻¹ came out at 0.3 to 1.9 times their measured conductivities.", "The forces are those of the antiferromagnetic state that was calculated, at 0 K. Its spins then have less symmetry than the crystal, so the fit averages the force constants over their domains, and misses the harmonic forces by 0.3%. Heat that the spins carry is left out, and so is their scattering of phonons. That scattering would lower the lattice's part, above all where the spins are disordered. In our test at 300 K, MnF₂, MnO and MnTe, and NiO and Fe₂O₃ with a U, came out at 0.7 to 1.4 times their measured conductivities, but Cr₂O₃ at 3.4 times.", "A separate calculation of its harmonic spectrum, by frozen waves, found no imaginary mode at its own wavevectors."]}, "run_times": {"this_property": ["Drawing of randomly displaced supercells: 10 s on 4 vCPUs (Intel Xeon).", "r²SCAN+U single point, 22 runs (spin-polarised): from 1.8 min (288 atoms, 1 k-point) to 9.9 min (480 atoms, 2 k-points) on 16 vCPUs (Intel Xeon), summing to 1.7 h.", "PBEsol+U single point (96 atoms, 8 k-points, spin-polarised): 43 s on 16 vCPUs (Intel Xeon).", "PBEsol+U relaxation, 2 runs (96 atoms, spin-polarised): 58 s (8 k-points, 7 steps) and 75 s (32 k-points, 2 steps) on 16 vCPUs (AMD EPYC).", "PBEsol+U single point with band energies, 3 runs (96 atoms, 32 k-points, spin-polarised): from 68 s (bands at 12 k-points) to 2.0 min (bands at 26 k-points) on 16 vCPUs (AMD EPYC), summing to 5.2 min.", "PBEsol+U DFPT permittivity and Born charges with their ground state (96 atoms, 12 k-points, further k-points of its own for the field's response, spin-polarised): 5.8 min on 16 vCPUs (AMD EPYC).", "phono3py, harmonic phonons, after a fit of force constants to given forces (48 atoms, 105 q-points): 3.4 min on 16 vCPUs (Intel Xeon).", "phono3py, phonon Boltzmann transport by relaxation times with three-phonon scattering, after a fit of force constants to given forces (48 atoms, 105 q-points): 7.5 min on 16 vCPUs (Intel Xeon).", "Together these used 34 vCPU-hours."]}}